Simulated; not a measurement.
{"formula": "La2Mg3SiP6", "space_group": "Pnma", "property": "relaxed structure and formation energy", "method": {"name": "r²SCAN", "program": "dft", "known_error": "On compounds other than oxides and halides in our tests, it missed measured formation enthalpies by 0.06 eV per atom and volumes by 1.6% on average. Its competing phases and elements may have used any of our builds. Put on one zero, their energies agreed within 0.13 meV per atom in nine of ten, but about one magnetic run in fifty ended in another state."}, "notes": ["A learned potential took the relaxation's first steps, and DFT finished it. No distortion of lower symmetry was looked for, except any that an order of spins or orbitals brings, so the crystal may be unstable against one.", "The hull is built from a list of measured and predicted phases of these elements, in the same method. Most of those were relaxed by a learned potential and then loosely by DFT, which in a few left the potential's cell as it was.", "A label such as Mg1 counts that element's sites, in the structure's order.", "Our list of phases has no other structure of this formula, so none was compared."], "caution": "Some of these results are doubtful; see the notes after them.", "values": {"formation_energy_eV_per_atom": -1.027, "energy_above_hull_meV_per_atom": 0, "cohesive_energy_eV_per_atom": 4.19, "band_gap_eV": 0.42, "gap_is_direct": false, "least_direct_gap_eV": 0.46, "density_g_per_cm3": 3.7, "volume_Å3_per_atom": 21.13, "magnetic_order": "none", "dimensions_of_bonding": 3, "is_polar": false, "nearest_neighbours_Å": {"P–P": 2.22, "Si–P": 2.26, "Mg–P": 2.53, "La–P": 2.94}, "neighbours": {"La": "8 P at 2.94 to 3.18 Å", "Mg1": "4 P (2 at 2.53, 1 at 2.55 and 1 at 2.59 Å) [MgP₄, with angles of 94, 106, 110 and 127°]", "Mg2": "6 P at 2.63 to 2.81 Å [MgP₆ octahedron, angles 77 to 101°]", "Si": "4 P (2 at 2.26, 1 at 2.29 and 1 at 2.30 Å) [SiP₄ tetrahedron]", "P1 and P4": "1 P at 2.22 Å, 2 Mg at 2.73 to 2.81 Å and 4 La at 3.00 to 3.18 Å", "P2, P3 and P5": "1 Si at 2.26 to 2.30 Å, 3 Mg at 2.53 to 2.81 Å and 2 La at 2.94 to 3.13 Å"}, "shortest_distances_of_other_pairs_Å": {"Mg–Si": 3.09, "Mg–Mg": 3.31, "La–Mg": 3.47, "La–Si": 3.65}, "lowest_mixture_of_other_formulas": [{"formula": "LaP", "space_group": "Fm-3m", "share_of_atoms": 0.333, "formation_energy_eV_per_atom": -1.823, "structure_is_from": "the Materials Project"}, {"formula": "MgSiP2", "space_group": "I-42d", "share_of_atoms": 0.333, "formation_energy_eV_per_atom": -0.527, "structure_is_from": "the Materials Project"}, {"formula": "Mg3P2", "space_group": "Ia-3", "share_of_atoms": 0.25, "formation_energy_eV_per_atom": -0.824, "structure_is_from": "the Materials Project"}, {"formula": "MgP4", "space_group": "P2_1/c", "share_of_atoms": 0.083, "formation_energy_eV_per_atom": -0.399, "structure_is_from": "the Materials Project"}], "energy_above_that_mixture_meV_per_atom": -5}, "structure": {"cell": {"a": 11.455, "b": 8.236, "c": 10.75}, "sites": [["La", "8d", 0.0526, 0.004, 0.1782], ["Mg", "4c", 0.1018, 0.25, 0.6066], ["Mg", "8d", 0.2474, 0.5069, 0.921], ["Si", "4c", 0.4037, 0.25, 0.088], ["P", "4c", 0.0884, 0.25, 0.9531], ["P", "4c", 0.0993, 0.25, 0.3696], ["P", "4c", 0.3765, 0.25, 0.8759], ["P", "4c", 0.4095, 0.25, 0.4665], ["P", "8d", 0.1803, 0.5255, 0.67]], "relaxed_in": "r²SCAN", "before_relaxation": {"source": "a calculated one from the Open Quantum Materials Database", "space_group": "Pnma", "cell": {"a": 11.436, "b": 8.259, "c": 10.691}, "sites": [["La", "8d", 0.052, 0.0037, 0.1782], ["Mg", "4c", 0.1025, 0.25, 0.609], ["Mg", "8d", 0.2477, 0.5072, 0.9221], ["Si", "4c", 0.4039, 0.25, 0.0887], ["P", "4c", 0.0893, 0.25, 0.9505], ["P", "4c", 0.1007, 0.25, 0.3691], ["P", "4c", 0.3758, 0.25, 0.8745], ["P", "4c", 0.4107, 0.25, 0.4647], ["P", "8d", 0.1815, 0.5257, 0.6714]]}}, "notes_on_the_results": {"notes": ["With a gap as narrow as this crystal's, r²SCAN can put the wrong valley lowest, as it does in Ge.", "Through its 8 P, La shares faces with 3 La and 3 Mg, edges with 2 La, 1 Mg and 1 Si, and corners with 2 La, 9 Mg and 2 Si. Through its 4 P, Mg1 shares edges with 2 La, 2 Mg and 1 Si, and corners with 4 La, 4 Mg (Mg–P–Mg 108 to 123°) and 2 Si. Through its 6 P, Mg2 shares faces with 3 La, edges with 3 Mg and 1 Si, and corners with 7 La, 4 Mg (Mg–P–Mg 108 to 146°) and 2 Si. Through its 4 P, Si shares edges with 2 La and 3 Mg, and corners with 4 La and 6 Mg.", "The formation energy is relative to double hcp La, hcp Mg, diamond Si and black P (measured enthalpies usually start from red P or else from white P, which lies higher).", "The relaxed crystal is itself among the listed phases, one from OQMD.", "No moments survive from a start with parallel spins.", "The band gap is indirect, from a point near k = (0.04, 0.12, 0.33) to a point near k = (0, 0, 0.4). At their nearest, the two edges' k-points lie 0.10 Å⁻¹ apart. The least direct gap lies at a point near k = (0.22, 0, 0.33). Here k is in the reciprocal axes of the conventional cell.", "In r²SCAN, a gap as narrow as this crystal's is often half the real one, or less."]}, "run_times": {"relaxation_and_ground_state": ["The learned potential PET-MAD, first guess at the structure, which DFT may not use (48 atoms): 17 s on 4 vCPUs (AMD EPYC).", "r²SCAN single point, 3 runs (48 atoms): from 24 s (64 k-points) to 38 s (54 k-points) on 16 vCPUs, summing to 93 s.", "r²SCAN relaxation (48 atoms, 24 k-points, 7 steps): 97 s on 16 vCPUs (Intel Xeon).", "r²SCAN single point with band energies, 3 runs (48 atoms, 24 k-points): from 23 s (bands at 32 k-points) to 82 s (bands at 59 k-points) on 16 vCPUs, summing to 2.3 min.", "Together these used 89 vCPU-minutes."]}}